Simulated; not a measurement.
{"formula": "La4Co3In16", "space_group": "P4/mmm", "property": "magnetic ground state among collinear orders", "method": {"name": "r²SCAN", "program": "dft", "known_error": "On metals of V to Ni other than oxides and halides in our tests, it told rightly whether a magnet has a net moment or is an antiferromagnet in 82 of 96, made strong magnets' net moments 14% too large on average, and gave moments to 13 of 22 that have no magnetic order. Its competing phases and elements may have used any of our builds. Put on one zero, their energies agreed within 0.13 meV per atom in nine of ten, but about one magnetic run in fifty ended in another state."}, "notes": ["The moments are spins alone, and a site's is that within a sphere whose radius is about 0.4 of its atom's shortest bond.", "A label such as Co2 counts that element's sites, in the structure's order.", "r²SCAN puts the magnetic metals Cr, Fe and Co too low in energy beside many of their compounds, so one that has been made can seem unstable, most of all where that element is among its competing phases.", "Plain r²SCAN's moments in the antiferromagnetic metals that we tested were about right where the measured ones are large, but 1 to 2 μB too high where those are about 2 μB or less. Plain r²SCAN also gives moments, small or large, to many metals that have no magnetic order."], "caution": "Some of these results are doubtful; see the notes after them.", "structure": {"cell": {"a": 6.663, "c": 12.37}, "sites": [["La", "4i", 0, 0.5, 0.1968], ["Co", "1a", 0, 0, 0], ["Co", "2e", 0, 0.5, 0.5], ["In", "2g", 0, 0, 0.2113], ["In", "2h", 0.5, 0.5, 0.1939], ["In", "4j", 0.2724, 0.2724, 0], ["In", "8r", 0.25, 0.25, 0.3851]], "relaxed_in": "r²SCAN", "starting_structure": "a calculated one from the Alexandria database"}, "values": {"magnetic_order": "antiferromagnetic", "kind_of_order_is_decided_in_this_method": true, "net_moment_μB_per_formula_unit": 0.0, "site_moments_μB": {"Co2": [1.02, -1.02]}, "list_of_orders": [{"order": "the ground state's order (spins opposed in all of the Co2–Co2 pairs at 4.70 Å and all at 12.38 Å)", "energy_meV_per_magnetic_atom": -14.3}, {"order": "spins opposed in all of the Co2–Co2 pairs at 4.70 Å and none at 12.38 Å", "energy_meV_per_magnetic_atom": -11.4}, {"order": "spins opposed in half of the Co2–Co2 pairs at 4.70 Å and all at 12.38 Å (0.7 μB on Co)", "energy_meV_per_magnetic_atom": -5.4}, {"order": "spins opposed in half of the Co2–Co2 pairs at 4.70 Å and none at 12.38 Å (0.7 μB on Co)", "energy_meV_per_magnetic_atom": -2.9}, {"order": "no moments", "energy_meV_per_magnetic_atom": 0}]}, "ground_state": {"method": "r²SCAN", "program": "dft", "energy_above_hull_meV_per_atom": 29}, "notes_on_the_results": {"notes": ["By their coarse meshes of k-points, the list's energies can be several meV off.", "Spins are opposed in all of the Co2–Co2 pairs at 4.71 Å and in none at 6.66 Å. Only some starts reach its moments, and DFT often gives such a metal moments that the real one lacks, so this one's may not be real.", "This is the lowest state found from 11 collinear starts. The list's distances and energies, per magnetic atom, are from rougher runs with fewer k-points, on the structure relaxed from parallel spins. With the two compared states relaxed and with the full k-points, this state lies 18.2 meV per magnetic atom below the state without moments. The atoms that count as magnetic here are 2/3 of the Co."]}}